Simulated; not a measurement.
{"step": "H2O* → OH* + H*", "covered_by": "CH2CHCH2*, 2 in the cell, or 1.8 a nm²", "face": "Ir(211)", "about": "Part of a network of reactions for the thermal atomic layer deposition of Ir on itself. The slab was cut from the crystal at rev-vdW-DF2's lattice (a = 3.859 Å), and is 8.5 Å thick, with its lowest 50% of atoms held. It has (111) terraces three atoms wide, between (100) steps. In rev-vdW-DF2's tests of this slab with Cl, CO and an adatom, a finer k-mesh than the energies' moved an energy of adsorption by up to 0.008 eV (0.4%), a wider cell (where the site was the same) by 0.009 eV (0.5%), and more held layers by 0.02 eV (1.2%), where the percentages are of those energies' mean size.", "method": "Plane-wave PAW DFT in our DFT code. rev-vdW-DF2 made the structures and vibrations, from starts that learned potentials proposed, and r²SCAN+rVV10, optB88-vdW and RPBE are single points on those structures. optB88-vdW is close kin to rev-vdW-DF2, so their agreement shows little. RPBE has no dispersion, so it binds large fragments too weakly, to the slab and to each other. A star marks what is adsorbed. Energies are electronic, with no zero-point energy unless they say so. PET-MAD ran with D3 dispersion. The slab is Ir72, with its lowest 36 atoms held, in a cell of 1.09 nm² by 25 Å, with a dipole correction. Its k-mesh is 2×2 shifted for structures and 3×3 shifted for energies, which are extrapolated from a Gaussian smearing of 0.2 eV. Each energy had a search for lower electronic states. rev-vdW-DF2's also tested for a magnet, and the other methods have spin only where it found one. In a bond or a structure the slab's atoms are marked (s) and the layer's (l), and z is from the slab's highest atom under the layer alone. Atoms count as bonded within 1.22 times the sum of their covalent radii plus 0.1 Å, and hollows of different stacking aren't told apart. Wavenumbers are with the slab held still, so by the reduced mass the stretch of a bond to one of its atoms is too low, by up to about half where that atom is much the lighter. The layer is held still too, so the stretch of a heavy atom's bond to one of its light atoms can be several times too low. The layer's copies are spectators, and whatever the equation names is added to them. Every structure has that same count, which stay whole on the slab but are arranged anew, and its energy is taken against the layer alone, as its own search arranged it, which needn't be the lowest way. What is added can squeeze the spectators into the rest of a small cell, which can cost more than on a wide face at this coverage. Only a metal atom that is added, bare or in a complex, may bond to spectators, and not if one of its ligands is their like. Any other bond to one counts as another species, and so as another step. Whether such a layer would form, or last at a process's temperature, isn't tested here. Each reactant and product is at its lowest found, in a cell of its own with the whole layer.", "the_layer_alone_in_rev-vdW-DF2": {"copies_by_their_bonds": {"C to 1 Ir (×2); C to 2 Ir": 2}}, "search": "The learned potential PET-MAD began 18 scans and 40 guesses with the bonds half made, tried tops in 64 further arrangements of the spectators, and refined the lowest. DFT tried 3 of its lowest paths, and a lower one may exist. Moves between sites, of the spectators too, are taken to be faster than the step.", "known_errors": ["Against 15 barriers of small molecules on Ru, Rh, Ir and NiAl, derived from measurements (three are those of functionals that match molecular beams, one of them RPBE), the mean absolute error was 0.41 eV (46% of the mean size) in rev-vdW-DF2, 0.50 (55%) in r²SCAN+rVV10, 0.35 (39%) in optB88-vdW and 0.16 (18%) in RPBE. On average rev-vdW-DF2 put the 7 from the gas 0.56 eV (77%) too low, the 5 splittings on the surface 0.29 eV (31%) too low and the 3 recombinations 0.28 eV (22%) too high. In rev-vdW-DF2, 29 differences between them of over 0.2 eV (0.87 on average) were 58% off, and 86% had the right sign. So rev-vdW-DF2 missed our pass mark (0.2 eV and 25%, with differences under 50% off and 85% right in sign). RPBE met it. Trends between faces are barely tested. No measured case had a halogen, a precursor or a large ligand, or was on Mo or a silicide.", "That check is of clean faces. Among spectators only two values were checked, water's binding among O on Ru and CO's barrier to burning among O on Rh (with 0.44 of a layer, against the measured 0.5), and the mean absolute error was 0.18 eV (20% of the mean size) in rev-vdW-DF2, 0.33 (37%) in r²SCAN+rVV10, 0.18 (21%) in optB88-vdW and 0.27 (30%) in RPBE. These are too few for a pass.", "A lower arrangement may exist. A fragment that is no step's reactant has seldom had such a start.", "Of 161 random states and tops on covered faces, a search twice as long from another seed found one lower by over 0.1 eV for 29 (18%), by 1.12 eV at most, and only a higher one for 25. It found one for 1 of the 2 that had none.", "In 14 random cases with no spin in the narrower cells, VASP's r²SCAN+rVV10 gave the saddles' heights over their two ends within 0.008 eV of this program's on average (1.0% of their mean size), and 0.04 eV at worst."], "outcome": "The top is a saddle that was converged on DFT's forces, with a negative curvature along its mode. DFT relaxations from its two sides gave the structures before and after it. Those could stop at 0.05 eV/Å, so either may be a shelf and no true minimum.", "top_above_the_reactants_eV": {"covered": {"rev-vdW-DF2": 0.47, "r²SCAN+rVV10": 0.57, "optB88-vdW": 0.48, "RPBE": 0.45, "range": "0.12 eV, 24% of their mean size (0.10 eV without RPBE)"}, "clean": {"rev-vdW-DF2": 0.62, "r²SCAN+rVV10": 0.68, "optB88-vdW": 0.63, "RPBE": 0.64}}, "top_above_the_free_molecule_eV": {"covered": {"rev-vdW-DF2": -0.1, "r²SCAN+rVV10": -0.17, "optB88-vdW": -0.09, "RPBE": 0.4, "range": "0.57 eV, 300% of their mean size (0.08 eV without RPBE)", "signs": "differ, but only by RPBE's"}, "clean": {"rev-vdW-DF2": -0.11, "r²SCAN+rVV10": -0.21, "optB88-vdW": -0.07, "RPBE": 0.36}}, "top_above_the_products_eV": {"covered": {"rev-vdW-DF2": 1.21, "r²SCAN+rVV10": 1.38, "optB88-vdW": 1.22, "RPBE": 1.14, "range": "0.24 eV, 19% of their mean size (0.17 eV without RPBE)"}, "clean": {"rev-vdW-DF2": 1.34, "r²SCAN+rVV10": 1.53, "optB88-vdW": 1.35, "RPBE": 1.3}}, "reaction_energy_eV": {"covered": {"rev-vdW-DF2": -0.74, "r²SCAN+rVV10": -0.8, "optB88-vdW": -0.75, "RPBE": -0.69, "range": "0.11 eV, 15% of their mean size (0.06 eV without RPBE)", "signs": "agree"}, "clean": {"rev-vdW-DF2": -0.73, "r²SCAN+rVV10": -0.84, "optB88-vdW": -0.72, "RPBE": -0.65}}, "rise_of_the_top_from_the_clean_face_eV": {"rev-vdW-DF2": 0.01, "r²SCAN+rVV10": 0.05, "optB88-vdW": -0.01, "RPBE": 0.05, "range": "0.06 eV, of values near zero (0.06 eV without RPBE)", "signs": "too near zero to tell"}, "rates": {"about": "By transition-state theory, at kT/h over the highest in free energy of the top and the two sides, with no tunnelling, diffusion or count of equivalent paths. Where two fragments meet, a constant is per site, and is to be multiplied by both coverages. The adsorbate's atoms vibrate harmonically on a rigid slab, with imaginary modes and those under 50 cm⁻¹ raised to that, which understates the entropy of what is loosely bound. They leave out the layer's own vibrations and the entropy of its arrangements.", "°C": [200, 300, 400], "forward": {"rev-vdW-DF2_zero_point_change_to_the_top_eV": -0.18, "rev-vdW-DF2_prefactor_over_the_top_at_300_°C_per_s": "2.5e+12", "log10_rate_constant_per_s": {"rev-vdW-DF2": [9.2, 9.8, 10.2], "r²SCAN+rVV10": [8.2, 8.9, 9.5], "optB88-vdW": [9.2, 9.8, 10.2], "RPBE": [9.4, 10.0, 10.4], "range": [1.2, 1.1, 0.9], "range_without_RPBE": [1.0, 0.9, 0.7]}}, "backward": {"rev-vdW-DF2_zero_point_change_to_the_top_eV": -0.07, "rev-vdW-DF2_prefactor_over_the_top_at_300_°C_per_s": "1.3e+13", "log10_rate_constant_per_s": {"rev-vdW-DF2": [0.8, 3.0, 4.6], "r²SCAN+rVV10": [-0.9, 1.6, 3.3], "optB88-vdW": [0.7, 2.9, 4.5], "RPBE": [1.6, 3.7, 5.1], "range": [2.5, 2.1, 1.8], "range_without_RPBE": [1.7, 1.4, 1.3]}}, "from_the_gas": {"about": "Of an ideal gas that is trapped at every collision, and then either leaves or takes this step, on 15 sites a nm². It assumes a free way to where the path begins, which may be a ready hole in the layer, so the real chance may be orders of magnitude lower.", "collisions_per_site_and_s_at_10_Pa": [19000.0, 17000.0, 16000.0], "log10_chance_per_collision_if_the_way_in_is_free": {"rev-vdW-DF2": [-0.9, -1.2, -1.4], "r²SCAN+rVV10": [-0.4, -0.7, -0.9], "optB88-vdW": [-1.0, -1.3, -1.4], "RPBE": [-6.2, -5.6, -5.1], "range": [5.8, 4.9, 4.2], "range_without_RPBE": [0.6, 0.6, 0.5]}}}, "in_rev-vdW-DF2": {"apart": {"H2O*": "O to 1 Ir", "H*": "H to 2 Ir", "OH*": "O to 2 Ir"}, "along_the_path": {"before": {"eV_against_the_top_on_the_structures_mesh": -0.5, "parting_O1–H2_Å": 0.98, "bonded": "O to 1 Ir"}, "top": {"eV_against_the_top_on_the_structures_mesh": 0.0, "parting_O1–H2_Å": 1.38, "bonded": "O to 1 Ir; H to 1 Ir"}, "after": {"eV_against_the_top_on_the_structures_mesh": -0.7, "parting_O1–H2_Å": 2.86, "bonded": "O to 1 Ir; H to 1 Ir"}}, "at_the_top": {"bonds_to_the_slab_Å": {"O1–Ir(s)": [2.11], "H2–Ir(s)": [1.78]}, "own_bonds_Å": {"O1–H3": 0.98}, "bader_charge_e": -0.19, "bader_charges_e": {"O1": -0.97, "H2": 0.24, "H3": 0.55}, "work_function_eV": {"the_layer_alone": 4.35, "with_it": 4.64}, "wavenumbers_cm-1": "1078i 88 212 411 456 783 937 1097 3537", "to_the_nearest_spectators_Å": ["O1–H(l) 2.48", "H2–H(l) 2.91"], "structure_Å": "O1 0.00 0.00 1.80; H2 -1.11 0.62 1.27; H3 0.71 0.66 1.62; Ir(s) -0.18 -1.06 -0.01; Ir(s) -2.29 0.58 -0.06; H(l) 1.24 -2.02 2.55; H(l) -3.38 1.92 2.55"}}, "doubts": ["The barrier to getting through the layer from the gas has no estimate here, and may be what limits this step."], "run_times": ["a search for a fragment's layers with the learned potential PET-MAD (136 atoms): 4,141 s on 16 vCPUs (AMD EPYC).", "anneals by molecular dynamics, and relaxations with a learned potential, and not DFT (88 atoms): 62 s on one shared H100.", "relaxations with a learned potential, and not DFT (88 atoms): 2 s on one shared H100.", "rev-vdW-DF2 relaxation of a slab in our DFT code, 4 runs (88 atoms): 135 to 250 s each on 16 vCPUs (AMD EPYC).", "rev-vdW-DF2 single point on a slab in our DFT code, with a search for lower electronic states, 4 runs (88 to 91 atoms): 65 to 1,297 s each on 16 vCPUs (AMD EPYC, Intel Xeon).", "a search for a fragment's poses with the learned potential PET-MAD (75 atoms): 208 s on 16 vCPUs (AMD EPYC).", "a search for a step's saddles with the learned potential PET-MAD, 2 runs (75 to 91 atoms): 414 to 756 s each on 16 vCPUs (AMD EPYC).", "a search for a fragment's poses among spectators with the learned potential PET-MAD (91 atoms): 421 s on 16 vCPUs (AMD EPYC).", "rev-vdW-DF2 search for a saddle and its ends in our DFT code, with the learned potential PET-MAD choosing the steps (91 atoms): 1,126 s on 16 vCPUs (Intel Xeon).", "r²SCAN+rVV10 single point on a slab in our DFT code, with a search for lower electronic states, 2 runs (88 to 91 atoms): 243 to 278 s each on 16 vCPUs (AMD EPYC, Intel Xeon).", "optB88-vdW single point on a slab in our DFT code, with a search for lower electronic states, 2 runs (88 to 91 atoms): 54 to 123 s each on 16 vCPUs (AMD EPYC, Intel Xeon).", "RPBE single point on a slab in our DFT code, with a search for lower electronic states, 2 runs (88 to 91 atoms): 40 to 72 s each on 16 vCPUs (AMD EPYC, Intel Xeon).", "rev-vdW-DF2 force constants of an adsorbate by finite differences in our DFT code (91 atoms): 1,130 s on 16 vCPUs (Intel Xeon)."]}